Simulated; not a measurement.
{"formula": "Ag2TeS", "space_group": "Cm", "property": "effective masses", "method": {"name": "r²SCAN+rVV10 without spin–orbit coupling or phonons, as the bare bands' conductivity masses, averaged over each edge's carriers at 300 K", "program": "The DFT code and BoltzTraP2 26.3.1"}, "notes": ["A carrier's mass is the harmonic mean over directions.", "The distance to the next band is the least at one k-point, among the states within 0.1 eV of the edge.", "Spin–orbit coupling on its heavy atoms can change the masses markedly.", "Coordinates of k are in the reciprocal axes of the conventional cell.", "The remaining notes are on the crystal's structure and ground state.", "r²SCAN+rVV10 puts Cu's and Ag's filled d levels too high, so such a compound's gap is typically 0.6 to 1.1 eV too narrow, and can close.", "With spin–orbit coupling a gap in r²SCAN+rVV10 is usually too narrow, so it needn't be nearer the real one than the gap without."], "caution": "Some of these results are doubtful; see the notes after them.", "structure": {"cell": {"a": 5.667, "b": 7.648, "c": 4.402, "beta": 102.27}, "sites": [["Ag", "4b", 0, 0.2316, 0], ["Te", "2a", 0.4855, 0, 0.6043], ["S", "2a", 0.0444, 0, 0.3871]], "relaxed_in": "r²SCAN+rVV10", "starting_structure": "a calculated one from the Alexandria database"}, "values": {"electron_mass_mₑ": 0.16, "electron_masses_by_direction_mₑ": {"at 8° from the normal to the bc plane": 0.065, "at 8° from c": 0.48, "along b": 0.66}, "electron_density_of_states_mass_mₑ": 0.26, "effective_density_of_conduction_states_at_300_K_per_cm3": 3.4e+18, "conduction_bottom_at": "zone-boundary point k = (0, 1, 0.5)", "distance_to_the_next_conduction_band_eV": 2.73, "hole_mass_mₑ": 0.59, "hole_masses_by_direction_mₑ": {"at 3° from [10−1]": 0.32, "at 17° from [101]": 0.82, "along b": 1.4}, "hole_density_of_states_mass_mₑ": 2.6, "effective_density_of_valence_states_at_300_K_per_cm3": 1e+20, "valence_top_at": "near k = (0.17, 0.98, 0.06)", "distance_to_the_next_valence_band_eV": 0.81}, "ground_state": {"method": "r²SCAN+rVV10", "program": "dft", "energy_above_hull_meV_per_atom": 50, "magnetic_order": "none"}, "notes_on_the_results": {"notes": ["The gap of these bands, 0.17 eV, is well under HSE06's with spin–orbit coupling, 0.45, so a light band's mass is probably too light."], "on_the_method": {"known_error": "These bands' gap is far from HSE06's, which our tests don't cover, and a light band's mass can then be off by a factor of two or more."}}, "run_times": {"this_property": ["r²SCAN+rVV10 single point with band energies, 6 runs (4 atoms, 240 k-points): from 11 s (bands at 1 k-point) to 38 s (bands at 285 k-points) on 4 vCPUs (Intel Xeon), summing to 2.5 min.", "BoltzTraP2, band interpolation and Boltzmann transport (4 atoms, 2 bands, 677 irreducible k-points): 13 s on 4 vCPUs (AMD EPYC).", "Together these used 11 vCPU-minutes."]}}